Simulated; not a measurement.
{"formula": "Sc2PoS2", "space_group": "Immm", "property": "refractive index and optical absorption", "method": {"name": "r²SCAN+rVV10 by independent particles, moved to HSE06's gap, without excitons, local fields, phonons or spin–orbit coupling", "program": "dft", "known_error": "In our tests on 54 crystals with direct gaps over 1.2 eV, it missed the refractive index measured below the gap by 3% on average, while Abbe numbers were about a quarter too high, and absorption near the edge was often only half the measured."}, "notes": ["If p, d or f levels of Po form a band edge, spin–orbit coupling mixes them, which can brighten a weak or forbidden transition, though not one that parity forbids, and can shrink the spread between polarisations.", "The onsets share the error of HSE06's gap. We have no test against measurement on compounds of Po or At, and in our tests on 56 of Tl, Pb or Bi, HSE06 without spin–orbit coupling missed the measured gap by 0.5 eV on average, and was usually too wide.", "The remaining notes are on the crystal's structure and ground state.", "Nearly all the compounds of Po from which the hull is built are copies of like elements' compounds, so a missing competing phase is likelier than usual.", "The ground state's two gaps alone don't show whether spin–orbit coupling has inverted the bands.", "Without spin–orbit coupling, the gap in r²SCAN+rVV10 of a compound of Pb, Bi or Po can be far wider than the real one, as it is in PbTe and Bi₂Te₃.", "With spin–orbit coupling a gap in r²SCAN+rVV10 is usually too narrow, unless the bands are inverted, so it needn't be nearer the real one than the gap without."], "caution": "Some of these results are doubtful; see the notes after them.", "values": {"refractive_index_at_long_wavelengths": 3.04, "electronic_permittivity": 9.26, "refractive_index_at_589_nm": 4.08, "refractive_index_at_589_nm_by_polarisation": {"along a": 5.19, "along b": 3.19, "along c": 3.59}, "birefringence_at_long_wavelengths": 0.564, "birefringence_at_589_nm": 1.997, "abbe_number": null, "onset_of_direct_absorption_at_1_per_μm_eV": 1.7, "onset_above_band_gap_eV": 0.65, "onset_of_direct_absorption_at_10_per_μm_eV": 1.92, "direct_absorption_at_589_nm_per_μm": 14, "efficiency_of_an_ideal_solar_cell_0.5_μm_thick_by_direct_absorption_percent": 15.7}, "structure": {"cell": {"a": 3.941, "b": 5.076, "c": 12.798}, "sites": [["Sc", "4i", 0, 0, 0.1737], ["Po", "2b", 0, 0.5, 0.5], ["S", "4j", 0.5, 0, 0.3029]], "relaxed_in": "r²SCAN+rVV10", "starting_structure": "a guess, made by putting other elements into another crystal's structure, with its cell estimated from like compounds, by learned potentials and a fit to DFT's volumes"}, "ground_state": {"method": "r²SCAN+rVV10", "program": "dft", "energy_above_hull_meV_per_atom": 36, "magnetic_order": "none"}, "notes_on_the_results": {"notes": ["Every transition is moved up by 0.52 eV, which makes the least direct gap 1.60 eV, as in HSE06. The band gap in HSE06 is 1.05 eV, and without phonons nothing is absorbed between the two.", "The transition across r²SCAN+rVV10's least direct gap, at Γ, is weak: its Kane energy 2|p|²/m is 0.51 eV, as a mean over polarisations (0.00 along a, 1.5 along b and 0.00 along c). The first transition at that point whose mean Kane energy is 1 eV or more lies 0.52 eV higher.", "Some polarisation reaches 1 per μm at 1.65 eV, and at 1.83 eV all of them do, a spread of 0.18 eV. By axis, it is first reached at 1.83 eV along a, 1.65 eV along b and 1.70 eV along c.", "Up to 9 eV, the mean ε₂, smoothed by 0.1 eV, has peaks of 11 at 2.4 eV, 8.1 at 5.2 eV and 5.4 at 7.4 eV.", "Light of 589 nm lies above the direct gap, so the index there is the real part of a complex one, which we haven't tested and which can change fast with the wavelength. The mean index doesn't rise from 656 nm to 486, where it is 3.95 and 3.54, so it has no Abbe number.", "Sunlight (AM1.5G) offers 45.5 mA/cm² above the band gap of 1.05 eV, of which a film 500 nm thick on a mirror, with no reflection at its front, absorbs 22.9 by direct transitions. With only the radiative loss of a perfect absorber with that gap, a film's efficiency would be 15.7%. With so indirect a gap a real film also absorbs with a phonon's help, as silicon does, and could be far more efficient.", "Spin–orbit coupling, which is left out, narrows the least direct gap by 0.31 eV, and may move the onsets by as much. A solar cell's efficiency could be far from this one."]}, "run_times": {"this_property": ["HSE06 single point with band energies (5 atoms, 144 k-points, bands at 5 k-points): 23 s on 16 vCPUs (Intel Xeon).", "r²SCAN+rVV10 single point with independent-particle optics, 2 runs (5 atoms, 240 k-points): 20 s (1 k-point for the optics, 19 empty bands) and 4.8 min (34 empty bands, k·p interpolation between the k-points) on 4 vCPUs (Intel Xeon).", "Together these used 27 vCPU-minutes."]}}